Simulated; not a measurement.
{"formula": "ScMoCr4", "space_group": "F-43m", "property": "optical response and colour of a metal", "method": {"name": "r²SCAN", "program": "dft", "known_error": "In our tests on 21 metals, its reflectance near 633 nm missed the measured one by 4 percentage points in the median, but by 19 to 28 in copper, TiN and AuAl₂, and in an earlier test by 38 in VN."}, "notes": ["The spectrum is that of independent particles, without local fields or spin–orbit coupling. The free electrons' damping isn't calculated, but taken as 0.1 eV. The transitions between bands are smeared by 0.1 eV, and their lifetimes, which would smooth peaks and dips, are left out.", "A reflectance is a flat surface's at normal incidence, and the colour is that of its mirror reflection in daylight. They and ε are means over polarisations. The film is free-standing and has that mean ε, and the sunlight is AM1.5G. The sphere is far smaller than the wavelength, and a value for a range is a mean over photon energy.", "The lowest plasmon is taken as the first energy at which ε₁ rises through zero with an ε₂ under 2, or under 5 if that zero is sharp. The strongest peak of energy loss can lie far higher. Over 8 eV ε₁ often grazes zero, so the plasmon can be many eV wide, and another zero could have counted. Its energy hasn't been tested against measurement.", "The remaining notes are on the crystal's structure and ground state.", "r²SCAN puts the magnetic metals Cr, Fe and Co too low in energy beside many of their compounds, so one that has been made can seem unstable, most of all where that element is among its competing phases."], "values": {"unscreened_plasma_energy_of_free_electrons_eV": 4.42, "lowest_plasmon_eV": 10.46, "interband_onset_eV": null, "reflectance_percent": {"450 nm": 64, "550 nm": 67, "633 nm": 68, "650 nm": 68}, "permittivity_at_633_nm": {"ε1": -1.2, "ε2": 52}, "interband_ε2": {"0.5 eV": 18, "0.75 eV": 27, "1 eV": 33, "1.25 eV": 44, "1.5 eV": 46, "2 eV": 49, "3 eV": 26, "5 eV": 11}, "plasmonic_quality_−ε1/ε2_at_633_nm": 0.02, "colour_CIELAB": {"L*": 85, "a*": 0, "b*": 3, "C*": 3}, "sunlight_absorbed_by_an_opaque_piece_percent": 36, "daylight_through_a_10_nm_film_percent": 9, "absorption_of_a_small_sphere_in_water_um2_per_um3": {"400 to 700 nm": 7.8, "700 to 1350 nm": 2.1}, "mean_interband_ε2_from_800_to_2500_nm": 35}, "structure": {"cell": {"a": 6.891}, "sites": [["Sc", "4a", 0, 0, 0], ["Mo", "4c", 0.25, 0.25, 0.25], ["Cr", "16e", 0.6247, 0.6247, 0.6247]], "relaxed_in": "r²SCAN", "starting_structure": "a calculated one from the Alexandria database"}, "ground_state": {"method": "r²SCAN", "program": "dft", "energy_above_hull_meV_per_atom": 254, "magnetic_order": "none"}, "notes_on_the_results": {"notes": ["The mean ε₁ first rises through zero at 0.57 eV, but with an ε₂ of 33 that is too damped to count as a plasmon. The lowest zero that is sharp, or has little loss, is the plasmon at 10.46 eV.", "Up to 8 eV, the mean ε₂ of the transitions between bands has a local peak of 59 at 1.8 eV. It is already over 1 at 0.3 eV, the lowest energy that is looked at, so no onset is given. A clear window, in which it stays under 1 just above the plasmon, is looked for only where the plasmon lies under 5 eV.", "The absorption of a small sphere of it in water has no strong, clear peak between 0.5 and 5 eV, but rises to 40 μm² per μm³ by 5 eV. The sphere's plasmon needs ε₁ near −3.5 and a small ε₂."]}, "run_times": {"this_property": ["r²SCAN single point with independent-particle optics (6 atoms, 9×9×9 k-mesh, 99 bands, k·p interpolation between the k-points): 33 s on 4 vCPUs (AMD EPYC)."]}}